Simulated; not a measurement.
{"material": "amorphous Ta₀.₉Hf₀.₁O₂.₄₅ on Ge", "family": "amorphous insulators on silicon, germanium and other cubic channels", "design": {"channel": "Ge", "host": "Ta", "guest": "Hf", "share": 0.1, "nitrogen": 0}, "what": "one periodic stack of amorphous Ta₀.₉Hf₀.₁O₂.₄₅ and Ge(001), with two interfaces", "formula": "Hf3Ta30Ge88O97", "method": "A stack is periodic, with two abrupt interfaces on Ge(001), and has no native oxide, interlayer, hydrogen or fixed charge. The insulator has just enough extra anions to take the electrons of the faces' cut bonds. The insulator was melted and quenched between the faces by the learned potential PET-MAD, with every mass set to 25 u, under restraints that keep the channel whole, its back bonds free of anions, the anions apart and the film unpolarised. Then r²SCAN relaxed it for up to about eight steps at one k-point, with the channel's inner planes held, and lined up the two sides by the potentials at their atoms. The insulator's edges are medians over 6 cells of the glass alone, which PET-MAD quenched and r²SCAN relaxed. They are from PBE0 with 1/ε∞ of exact exchange, in one snapshot of PET-MAD's zero-point and 300 K vibrations. The channel's edges are HSE06's at r²SCAN's lattice, with the valence edge raised as spin–orbit coupling raises r²SCAN's. The code is our DFT code, but for the channel's lattice and spin–orbit shift and the glass's ε∞, which are VASP's.", "check_against_measurements": {"summary": "This method failed its check, against internal photoemission from one group on 12 channels and photoemission from seven groups on silicon. Between channels, a change in the insulator's conduction edge over the channel's valence edge was 0.68 eV off (root mean square), where 0.5 was allowed and predicting no change gives 0.70. A change of insulator was 0.69 eV off for electrons, against 0.64, and 0.87 for holes, against 0.92. Without silica, both were about twice as far off as predicting no change. Against internal photoemission, the conduction edges of insulators other than silica lay 0.5 eV too low on silicon, on average, and 0.5 eV too high on germanium. Barriers for holes were 0.7 eV too high on average, and Al₂O₃'s and HfO₂'s on silicon 0.9 to 2.3 eV too high. Nine of the alloy channels weren't compared, SiGe among them. The channel's gap, which the barrier for electrons subtracts, is unchecked, as are the density, the permittivity and the bonds.", "properties": {}}, "caveats": ["The potential feels no long-range field, and it sets where the ions near the interface end up, and so the interface's dipole. Melting eight pairs again in r²SCAN moved their mean barriers by up to 0.7 eV, and the standard errors leave that out.", "A stack has a gap if r²SCAN gives it over 0.3 eV at its one k-point. The others are averaged in, and the mean is unsound if they are the majority.", "By our own rule, a cell is partly crystallised if its cations' strongest Bragg peak is over half a perfect crystal's. Glassy ones have 0.15 to 0.4 of it, and some lie between.", "The hybrid's gaps of these glasses can miss those of real films by about 2 eV either way. Silica's is 9.9 eV against a measured 8.9 (Afanas'ev and Stesmans, 2000)."], "this_stack": {"electron_barrier_ev": 1.046, "hole_barrier_ev": 3.956, "r2scan_gap_at_one_k_point_ev": 0.774}, "mean_of_all_stacks": {"electron_barrier_ev": 1.571, "hole_barrier_ev": 3.436, "percent_with_a_gap": 100.0}, "partly_crystallised": false, "strongest_bragg_peak_of_the_cations": 0.255, "mean_atom_of_the_channel_faces": {"bonds_to_insulator_anions": 2.188, "bonds_to_insulator_cations": 0.0, "bonds_along_the_face": 0.0, "share_with_under_four_bonds": 0.0}, "largest_force_left_ev_angstrom": 0.27, "quench_ps": 13.8, "structure_from_learned_potential": {"lattice_angstrom": [[11.361, 0.0, 0.0], [0.0, 11.361, 0.0], [0.0, 0.0, 31.587]], "sites_fractional": [["Ge", 0.0214, 0.0377, 0.4471], ["Ge", 0.1974, 0.2598, 0.4728], ["Ge", 0.9759, 0.4931, 0.4522], ["Ge", 0.2767, 0.7847, 0.4461], ["Ge", 0.4699, 0.0074, 0.443], ["Ge", 0.7737, 0.2772, 0.453], ["Ge", 0.53, 0.5314, 0.4456], ["Ge", 0.7319, 0.7449, 0.4536], ["Ge", 0.1262, 0.3808, 0.4098], ["Ge", 0.3496, 0.154, 0.4067], ["Ge", 0.1286, 0.8898, 0.4041], ["Ge", 0.3786, 0.6335, 0.4041], ["Ge", 0.6301, 0.3767, 0.4051], ["Ge", 0.8814, 0.1437, 0.4036], ["Ge", 0.6279, 0.8895, 0.407], ["Ge", 0.8718, 0.6355, 0.407], ["Ge", 0.0082, 0.2604, 0.3595], ["Ge", 0.2561, 0.0086, 0.3591], ["Ge", 0.0029, 0.7551, 0.3621], ["Ge", 0.2527, 0.5015, 0.3623], ["Ge", 0.4994, 0.2502, 0.3614], ["Ge", 0.7564, 0.0072, 0.3615], ["Ge", 0.5068, 0.7582, 0.3603], ["Ge", 0.7538, 0.5041, 0.3606], ["Ge", 0.125, 0.125, 0.3147], ["Ge", 0.375, 0.375, 0.3147], ["Ge", 0.125, 0.625, 0.3147], ["Ge", 0.375, 0.875, 0.3147], ["Ge", 0.625, 0.125, 0.3147], ["Ge", 0.875, 0.375, 0.3147], ["Ge", 0.625, 0.625, 0.3147], ["Ge", 0.875, 0.875, 0.3147], ["Ge", 0.0, 0.0, 0.2697], ["Ge", 0.25, 0.25, 0.2697], ["Ge", 0.0, 0.5, 0.2697], ["Ge", 0.25, 0.75, 0.2697], ["Ge", 0.5, 0.0, 0.2697], ["Ge", 0.75, 0.25, 0.2697], ["Ge", 0.5, 0.5, 0.2697], ["Ge", 0.75, 0.75, 0.2697], ["Ge", 0.125, 0.375, 0.2248], ["Ge", 0.375, 0.125, 0.2248], ["Ge", 0.125, 0.875, 0.2248], ["Ge", 0.375, 0.625, 0.2248], ["Ge", 0.625, 0.375, 0.2248], ["Ge", 0.875, 0.125, 0.2248], ["Ge", 0.625, 0.875, 0.2248], ["Ge", 0.875, 0.625, 0.2248], ["Ge", 0.0, 0.25, 0.1798], ["Ge", 0.25, 0.0, 0.1798], ["Ge", 0.0, 0.75, 0.1798], ["Ge", 0.25, 0.5, 0.1798], ["Ge", 0.5, 0.25, 0.1798], ["Ge", 0.75, 0.0, 0.1798], ["Ge", 0.5, 0.75, 0.1798], ["Ge", 0.75, 0.5, 0.1798], ["Ge", 0.125, 0.125, 0.1349], ["Ge", 0.375, 0.375, 0.1349], ["Ge", 0.125, 0.625, 0.1349], ["Ge", 0.375, 0.875, 0.1349], ["Ge", 0.625, 0.125, 0.1349], ["Ge", 0.875, 0.375, 0.1349], ["Ge", 0.625, 0.625, 0.1349], ["Ge", 0.875, 0.875, 0.1349], ["Ge", 0.0034, 0.9961, 0.0894], ["Ge", 0.2556, 0.2443, 0.089], ["Ge", 0.0006, 0.5048, 0.0874], ["Ge", 0.2549, 0.7412, 0.0888], ["Ge", 0.5043, 0.9994, 0.0912], ["Ge", 0.7467, 0.2476, 0.0906], ["Ge", 0.502, 0.4978, 0.0876], ["Ge", 0.76, 0.7372, 0.0912], ["Ge", 0.1285, 0.3699, 0.0454], ["Ge", 0.3842, 0.1183, 0.0441], ["Ge", 0.1251, 0.8656, 0.0444], ["Ge", 0.3587, 0.5979, 0.0416], ["Ge", 0.6264, 0.3643, 0.0421], ["Ge", 0.8567, 0.1062, 0.0486], ["Ge", 0.6264, 0.8607, 0.053], ["Ge", 0.8585, 0.6049, 0.0395], ["Ge", 0.9716, 0.2505, 0.0128], ["Ge", 0.288, 0.9614, 0.0042], ["Ge", 0.9698, 0.7618, 0.0024], ["Ge", 0.2632, 0.419, 0.9845], ["Ge", 0.4973, 0.2414, 0.9916], ["Ge", 0.7516, 0.9585, 0.0022], ["Ge", 0.4902, 0.7479, 0.0109], ["Ge", 0.7591, 0.4351, 0.9821], ["O", 0.4509, 0.3141, 0.6543], ["Ta", 0.1545, 0.1607, 0.9351], ["Ta", 0.1804, 0.8058, 0.551], ["O", 0.2229, 0.8918, 0.8399], ["O", 0.5454, 0.5994, 0.8879], ["O", 0.1144, 0.494, 0.7569], ["O", 0.7028, 0.3891, 0.643], ["O", 0.8856, 0.3428, 0.9811], ["O", 0.2316, 0.7472, 0.4973], ["O", 0.2117, 0.3097, 0.9435], ["O", 0.2288, 0.3367, 0.6852], ["O", 0.5977, 0.2302, 0.8025], ["O", 0.4017, 0.8636, 0.987], ["O", 0.4004, 0.7767, 0.6201], ["O", 0.3151, 0.0986, 0.6461], ["O", 0.9924, 0.4527, 0.6771], ["O", 0.411, 0.3732, 0.9828], ["O", 0.78, 0.7878, 0.5034], ["Ta", 0.5765, 0.8508, 0.7893], ["O", 0.1767, 0.8926, 0.607], ["Ta", 0.1749, 0.665, 0.9214], ["O", 0.4558, 0.9178, 0.751], ["O", 0.682, 0.0005, 0.5462], ["O", 0.123, 0.6882, 0.7998], ["Ta", 0.1076, 0.0934, 0.7472], ["O", 0.6299, 0.6319, 0.4681], ["Hf", 0.885, 0.414, 0.6239], ["O", 0.9003, 0.2513, 0.6548], ["Ta", 0.0937, 0.386, 0.7136], ["O", 0.9544, 0.8634, 0.7678], ["O", 0.1276, 0.1212, 0.4778], ["O", 0.6543, 0.7436, 0.6305], ["O", 0.8086, 0.5262, 0.9386], ["Ta", 0.4119, 0.3755, 0.5348], ["Ta", 0.3511, 0.8498, 0.8755], ["O", 0.5476, 0.7918, 0.5452], ["O", 0.0932, 0.5917, 0.8785], ["Ta", 0.8275, 0.7442, 0.6403], ["O", 0.0557, 0.0822, 0.8037], ["O", 0.8197, 0.3233, 0.5736], ["O", 0.3563, 0.6775, 0.7324], ["Ta", 0.0969, 0.5207, 0.8186], ["O", 0.3108, 0.889, 0.6786], ["O", 0.5202, 0.5389, 0.6765], ["O", 0.8657, 0.8664, 0.9804], ["Ta", 0.3251, 0.8377, 0.7321], ["O", 0.8392, 0.2023, 0.8127], ["O", 0.0313, 0.5595, 0.4997], ["Ta", 0.8369, 0.4843, 0.8795], ["O", 0.0798, 0.1412, 0.8828], ["O", 0.5137, 0.8273, 0.9087], ["O", 0.4504, 0.8053, 0.8259], ["O", 0.8723, 0.3879, 0.4721], ["Ta", 0.5207, 0.9599, 0.5434], ["O", 0.1585, 0.6504, 0.5692], ["Hf", 0.8642, 0.9144, 0.5346], ["O", 0.4459, 0.3833, 0.875], ["O", 0.6596, 0.1418, 0.8801], ["Ta", 0.3496, 0.212, 0.6866], ["O", 0.603, 0.6903, 0.9727], ["Ta", 0.4077, 0.5328, 0.8532], ["O", 0.4766, 0.4736, 0.495], ["Ta", 0.3285, 0.9404, 0.6186], ["O", 0.6761, 0.9941, 0.7715], ["O", 0.5078, 0.1763, 0.9381], ["O", 0.7284, 0.7894, 0.8107], ["Ta", 0.7658, 0.1741, 0.6681], ["O", 0.2507, 0.0435, 0.9565], ["O", 0.7013, 0.4146, 0.863], ["Ta", 0.1208, 0.4922, 0.5449], ["O", 0.4805, 0.1796, 0.721], ["O", 0.6384, 0.4619, 0.7492], ["O", 0.6924, 0.1509, 0.6158], ["O", 0.9721, 0.8067, 0.6692], ["Ta", 0.6355, 0.7081, 0.915], ["O", 0.7183, 0.8693, 0.9029], ["Ta", 0.5057, 0.5629, 0.7383], ["O", 0.9879, 0.82, 0.8552], ["O", 0.2538, 0.4863, 0.8346], ["O", 0.0359, 0.2447, 0.7366], ["O", 0.2582, 0.1416, 0.7336], ["O", 0.8089, 0.0291, 0.6904], ["O", 0.3264, 0.6682, 0.8799], ["O", 0.3331, 0.907, 0.5544], ["O", 0.0307, 0.0139, 0.7056], ["Ta", 0.7614, 0.1775, 0.5583], ["O", 0.3376, 0.2586, 0.5029], ["Hf", 0.5885, 0.303, 0.896], ["O", 0.3951, 0.8778, 0.4607], ["O", 0.408, 0.0037, 0.892], ["Ta", 0.7037, 0.0934, 0.8178], ["O", 0.8286, 0.9961, 0.8439], ["O", 0.4304, 0.3993, 0.7418], ["O", 0.8493, 0.8363, 0.594], ["Ta", 0.5693, 0.3042, 0.7499], ["O", 0.0282, 0.4415, 0.5876], ["O", 0.2899, 0.4562, 0.5597], ["O", 0.1879, 0.9095, 0.7582], ["O", 0.7831, 0.6688, 0.8815], ["O", 0.9114, 0.9801, 0.4788], ["Ta", 0.0886, 0.8426, 0.8071], ["Ta", 0.5737, 0.0051, 0.9072], ["O", 0.6529, 0.3609, 0.9481], ["O", 0.0725, 0.3426, 0.8183], ["Ta", 0.5309, 0.7113, 0.5962], ["Ta", 0.8206, 0.8337, 0.8558], ["O", 0.1288, 0.3502, 0.5123], ["O", 0.469, 0.5554, 0.8012], ["O", 0.929, 0.5277, 0.8305], ["O", 0.7183, 0.2164, 0.5009], ["O", 0.5782, 0.7133, 0.7543], ["O", 0.5197, 0.5492, 0.5886], ["O", 0.4828, 0.0098, 0.5977], ["O", 0.0335, 0.1531, 0.9726], ["O", 0.7716, 0.7969, 0.6977], ["O", 0.4931, 0.0572, 0.4969], ["O", 0.2361, 0.8224, 0.9205], ["Ta", 0.8996, 0.8949, 0.7114], ["Ta", 0.9847, 0.2243, 0.8407], ["O", 0.6964, 0.2501, 0.7149], ["O", 0.8916, 0.0875, 0.5582], ["O", 0.0494, 0.7037, 0.9579], ["O", 0.6495, 0.0045, 0.962], ["O", 0.5207, 0.3284, 0.5757], ["O", 0.921, 0.3349, 0.8821], ["O", 0.2524, 0.5467, 0.9519], ["Ta", 0.5505, 0.4258, 0.6312], ["O", 0.5942, 0.9716, 0.8428], ["O", 0.8481, 0.5882, 0.6272], ["O", 0.0367, 0.8613, 0.5368]]}, "structure_after_r2scan": {"lattice_angstrom": [[11.361, 0.0, 0.0], [0.0, 11.361, 0.0], [0.0, 0.0, 31.587]], "sites_fractional": [["Ge", 0.0107, 0.0303, 0.4452], ["Ge", 0.1751, 0.2569, 0.472], ["Ge", 0.9646, 0.4922, 0.4499], ["Ge", 0.2799, 0.7878, 0.4467], ["Ge", 0.4648, 0.0121, 0.4411], ["Ge", 0.7667, 0.275, 0.449], ["Ge", 0.5221, 0.5264, 0.4413], ["Ge", 0.7215, 0.7392, 0.4503], ["Ge", 0.1172, 0.3819, 0.4098], ["Ge", 0.3418, 0.1551, 0.4051], ["Ge", 0.1281, 0.8877, 0.4047], ["Ge", 0.3734, 0.6355, 0.4034], ["Ge", 0.6235, 0.3734, 0.4026], ["Ge", 0.877, 0.1409, 0.4021], ["Ge", 0.6226, 0.8916, 0.4072], ["Ge", 0.866, 0.6362, 0.4051], ["Ge", 0.0056, 0.2582, 0.3588], ["Ge", 0.2543, 0.006, 0.3582], ["Ge", 0.0028, 0.7534, 0.3611], ["Ge", 0.2499, 0.5, 0.3617], ["Ge", 0.495, 0.2447, 0.3596], ["Ge", 0.7533, 0.0042, 0.3603], ["Ge", 0.5052, 0.7583, 0.3597], ["Ge", 0.7514, 0.5015, 0.3593], ["Ge", 0.125, 0.125, 0.3147], ["Ge", 0.375, 0.375, 0.3147], ["Ge", 0.125, 0.625, 0.3147], ["Ge", 0.375, 0.875, 0.3147], ["Ge", 0.625, 0.125, 0.3147], ["Ge", 0.875, 0.375, 0.3147], ["Ge", 0.625, 0.625, 0.3147], ["Ge", 0.875, 0.875, 0.3147], ["Ge", 0.0, 0.0, 0.2697], ["Ge", 0.25, 0.25, 0.2697], ["Ge", 0.0, 0.5, 0.2697], ["Ge", 0.25, 0.75, 0.2697], ["Ge", 0.5, 0.0, 0.2697], ["Ge", 0.75, 0.25, 0.2697], ["Ge", 0.5, 0.5, 0.2697], ["Ge", 0.75, 0.75, 0.2697], ["Ge", 0.125, 0.375, 0.2248], ["Ge", 0.375, 0.125, 0.2248], ["Ge", 0.125, 0.875, 0.2248], ["Ge", 0.375, 0.625, 0.2248], ["Ge", 0.625, 0.375, 0.2248], ["Ge", 0.875, 0.125, 0.2248], ["Ge", 0.625, 0.875, 0.2248], ["Ge", 0.875, 0.625, 0.2248], ["Ge", 0.0, 0.25, 0.1798], ["Ge", 0.25, 0.0, 0.1798], ["Ge", 0.0, 0.75, 0.1798], ["Ge", 0.25, 0.5, 0.1798], ["Ge", 0.5, 0.25, 0.1798], ["Ge", 0.75, 0.0, 0.1798], ["Ge", 0.5, 0.75, 0.1798], ["Ge", 0.75, 0.5, 0.1798], ["Ge", 0.125, 0.125, 0.1349], ["Ge", 0.375, 0.375, 0.1349], ["Ge", 0.125, 0.625, 0.1349], ["Ge", 0.375, 0.875, 0.1349], ["Ge", 0.625, 0.125, 0.1349], ["Ge", 0.875, 0.375, 0.1349], ["Ge", 0.625, 0.625, 0.1349], ["Ge", 0.875, 0.875, 0.1349], ["Ge", 0.0, 0.9989, 0.088], ["Ge", 0.2532, 0.2438, 0.0905], ["Ge", 0.9966, 0.5066, 0.088], ["Ge", 0.2497, 0.7453, 0.0892], ["Ge", 0.5044, 0.9992, 0.0914], ["Ge", 0.7466, 0.2478, 0.0902], ["Ge", 0.4996, 0.5015, 0.0876], ["Ge", 0.7583, 0.7391, 0.0907], ["Ge", 0.1202, 0.3653, 0.0479], ["Ge", 0.376, 0.1146, 0.0455], ["Ge", 0.1199, 0.8654, 0.0425], ["Ge", 0.3499, 0.5999, 0.0429], ["Ge", 0.6244, 0.366, 0.042], ["Ge", 0.8511, 0.1087, 0.0449], ["Ge", 0.6212, 0.8589, 0.0511], ["Ge", 0.852, 0.602, 0.0388], ["Ge", 0.9666, 0.257, 0.0107], ["Ge", 0.2851, 0.9583, 0.0035], ["Ge", 0.9632, 0.7588, 0.0021], ["Ge", 0.2547, 0.4268, 0.9914], ["Ge", 0.4811, 0.2539, 0.0002], ["Ge", 0.7454, 0.955, 0.9994], ["Ge", 0.4808, 0.7442, 0.0109], ["Ge", 0.7555, 0.4295, 0.982], ["O", 0.4224, 0.308, 0.6482], ["Ta", 0.1538, 0.1613, 0.9366], ["Ta", 0.1671, 0.8009, 0.5495], ["O", 0.2216, 0.8563, 0.8363], ["O", 0.5336, 0.558, 0.889], ["O", 0.0839, 0.464, 0.7589], ["O", 0.6837, 0.3693, 0.64], ["O", 0.9035, 0.3742, 0.9804], ["O", 0.228, 0.7444, 0.4968], ["O", 0.2138, 0.3059, 0.95], ["O", 0.2027, 0.3251, 0.6862], ["O", 0.5882, 0.1879, 0.7957], ["O", 0.3977, 0.8613, 0.9851], ["O", 0.3794, 0.7686, 0.6127], ["O", 0.2962, 0.0965, 0.644], ["O", 0.9598, 0.4321, 0.6779], ["O", 0.4046, 0.3887, 0.9896], ["O", 0.7719, 0.7745, 0.5007], ["Ta", 0.5743, 0.8132, 0.786], ["O", 0.1649, 0.8922, 0.6046], ["Ta", 0.1598, 0.6532, 0.9209], ["O", 0.4605, 0.8856, 0.7471], ["O", 0.6658, 0.9888, 0.541], ["O", 0.1147, 0.6545, 0.798], ["Ta", 0.1001, 0.0694, 0.7459], ["O", 0.6231, 0.6237, 0.4645], ["Hf", 0.8663, 0.3995, 0.6211], ["O", 0.8905, 0.2316, 0.6488], ["Ta", 0.0634, 0.3628, 0.7136], ["O", 0.9558, 0.8309, 0.7626], ["O", 0.1127, 0.115, 0.477], ["O", 0.6333, 0.7428, 0.6265], ["O", 0.7606, 0.5432, 0.9408], ["Ta", 0.3973, 0.3707, 0.5304], ["Ta", 0.3484, 0.8151, 0.8737], ["O", 0.5295, 0.784, 0.5399], ["O", 0.0852, 0.5763, 0.8771], ["Ta", 0.8058, 0.73, 0.6363], ["O", 0.0513, 0.05, 0.8024], ["O", 0.8025, 0.3096, 0.5706], ["O", 0.3485, 0.6566, 0.7273], ["Ta", 0.082, 0.4899, 0.8212], ["O", 0.3169, 0.8813, 0.6751], ["O", 0.5061, 0.5181, 0.6747], ["O", 0.8622, 0.8652, 0.9793], ["Ta", 0.3241, 0.8172, 0.7276], ["O", 0.8328, 0.1587, 0.8111], ["O", 0.02, 0.5564, 0.4982], ["Ta", 0.8072, 0.4413, 0.8827], ["O", 0.0889, 0.1317, 0.8826], ["O", 0.5065, 0.7835, 0.9047], ["O", 0.4469, 0.7714, 0.8218], ["O", 0.8629, 0.3855, 0.4692], ["Ta", 0.4992, 0.9534, 0.5379], ["O", 0.1418, 0.6468, 0.5678], ["Hf", 0.8502, 0.9039, 0.531], ["O", 0.4405, 0.3483, 0.872], ["O", 0.6308, 0.1081, 0.8763], ["Ta", 0.3341, 0.2082, 0.6857], ["O", 0.5832, 0.6747, 0.9733], ["Ta", 0.3951, 0.4977, 0.8528], ["O", 0.4652, 0.4632, 0.4897], ["Ta", 0.3169, 0.9402, 0.6162], ["O", 0.6769, 0.9604, 0.7696], ["O", 0.508, 0.2079, 0.9477], ["O", 0.7326, 0.7561, 0.8044], ["Ta", 0.7598, 0.1494, 0.6629], ["O", 0.2456, 0.0388, 0.956], ["O", 0.6849, 0.3856, 0.8538], ["Ta", 0.1037, 0.487, 0.5439], ["O", 0.4728, 0.1531, 0.7117], ["O", 0.6203, 0.429, 0.7471], ["O", 0.6811, 0.1307, 0.6119], ["O", 0.9588, 0.7808, 0.6641], ["Ta", 0.6339, 0.6594, 0.9169], ["O", 0.7123, 0.8173, 0.9025], ["Ta", 0.4883, 0.5295, 0.7359], ["O", 0.9814, 0.7898, 0.8504], ["O", 0.2373, 0.4494, 0.8379], ["O", 0.0173, 0.2146, 0.7353], ["O", 0.248, 0.1268, 0.7328], ["O", 0.8102, 0.0054, 0.6835], ["O", 0.3174, 0.6399, 0.8778], ["O", 0.3174, 0.911, 0.5512], ["O", 0.0291, 0.9876, 0.7033], ["Ta", 0.7459, 0.1635, 0.5534], ["O", 0.3171, 0.2551, 0.5006], ["Hf", 0.5829, 0.2708, 0.897], ["O", 0.3989, 0.8804, 0.464], ["O", 0.4131, 0.9691, 0.8913], ["Ta", 0.6969, 0.0598, 0.8162], ["O", 0.8141, 0.9568, 0.8465], ["O", 0.4153, 0.3603, 0.7343], ["O", 0.835, 0.8218, 0.5905], ["Ta", 0.5618, 0.2686, 0.7449], ["O", 0.0104, 0.4379, 0.5876], ["O", 0.2759, 0.4567, 0.5538], ["O", 0.1874, 0.8823, 0.7552], ["O", 0.7699, 0.6245, 0.8738], ["O", 0.8975, 0.9697, 0.4753], ["Ta", 0.0865, 0.8107, 0.8034], ["Ta", 0.5771, 0.9472, 0.9016], ["O", 0.7135, 0.3402, 0.9323], ["O", 0.0608, 0.3102, 0.8182], ["Ta", 0.513, 0.7048, 0.5911], ["Ta", 0.8145, 0.7907, 0.8528], ["O", 0.107, 0.3436, 0.5128], ["O", 0.4431, 0.518, 0.7985], ["O", 0.9197, 0.482, 0.8377], ["O", 0.7111, 0.2078, 0.4961], ["O", 0.5707, 0.6717, 0.7529], ["O", 0.5063, 0.5407, 0.5864], ["O", 0.4703, 0.0032, 0.5935], ["O", 0.0238, 0.1569, 0.9701], ["O", 0.7595, 0.7809, 0.6949], ["O", 0.4847, 0.0664, 0.4952], ["O", 0.2339, 0.8044, 0.9186], ["Ta", 0.896, 0.8699, 0.7074], ["Ta", 0.9784, 0.1909, 0.8413], ["O", 0.6915, 0.2224, 0.7109], ["O", 0.8784, 0.0779, 0.5539], ["O", 0.0327, 0.7001, 0.9547], ["O", 0.6467, 0.9841, 0.9547], ["O", 0.5061, 0.3194, 0.5712], ["O", 0.9006, 0.2919, 0.8804], ["O", 0.2342, 0.5414, 0.9534], ["Ta", 0.5335, 0.4117, 0.6267], ["O", 0.5949, 0.9243, 0.8394], ["O", 0.8193, 0.5731, 0.6233], ["O", 0.0246, 0.8543, 0.5336]]}, "definitions": "The barrier for holes is the channel's valence edge less the insulator's, and that for electrons is the insulator's conduction edge less the channel's. By our own rule, the glass's valence edge passes over one filled level for every 20 anions, which in oxides usually puts it 0.2 to 0.7 eV under the highest, and with nitrogen can put it further. Its conduction edge passes over up to as many empty levels that are spread over fewer than ten atoms.", "run_times": ["r²SCAN and HSE06 on the channel's crystal in our DFT code (8 atoms): 44 s on 16 vCPUs (Intel Xeon).", "melt, quench and vibrations of the glass with PET-MAD, 6 runs (100 atoms): 1,590 to 1,985 s each on 4 vCPUs (AMD EPYC).", "r²SCAN relaxation of the glass in our DFT code, 6 runs (100 atoms): 165 to 435 s each on 16 vCPUs (AMD EPYC, Intel Xeon).", "levels of the glass in our DFT code, once with HSE06 and twice with dielectric-dependent PBE0, 6 runs (100 atoms): 236 to 501 s each on 16 vCPUs (AMD EPYC).", "melt and quench of the insulator on the channel with PET-MAD, 10 runs (218 atoms): 527 to 1,132 s each on 16 vCPUs (AMD EPYC, Intel Xeon).", "r²SCAN relaxation of the stack in our DFT code, 10 runs (218 atoms): 259 to 676 s each on 16 vCPUs (AMD EPYC, Intel Xeon)."]}